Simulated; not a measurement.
{"formula": "Sc2Rh5P2", "space_group": "P4/mmm", "property": "electric field gradients and quadrupole couplings", "method": {"name": "r²SCAN", "program": "dft", "known_error": "In our tests on 74 crystals, 83 quadrupole couplings of various elements lay typically 10% from the measured ones, and within 25% four times in five, though small ones can be far off."}, "notes": ["The gradients are for atoms at rest. Vzz is the tensor's principal value of largest size. A coupling is the size of eQVzz/h, for the isotope's tabulated quadrupole moment Q (Stone, IAEA, INDC(NDS)-0833, 2021). A site's number counts its element's sites in the structure's order."], "caution": "Some of these results are doubtful; see the notes after them.", "values": {"sites": {"Sc1": {"Vzz_1e21_V_per_m2": 0.03}, "Sc2": {"Vzz_1e21_V_per_m2": -4.39, "asymmetry": 0.0, "Vzz_axis": "along c", "isotope": "45Sc", "quadrupole_coupling_size_MHz": 23.4, "highest_NQR_line_MHz": 5.01}, "Rh1": {"Vzz_1e21_V_per_m2": -6.68, "asymmetry": 0.0}, "Rh2": {"Vzz_1e21_V_per_m2": 2.08, "asymmetry": 0.15}, "P": {"Vzz_1e21_V_per_m2": 4.0, "asymmetry": 0.0}}}, "structure": {"cell": {"a": 3.992, "c": 8.4}, "sites": [["Sc", "1a", 0, 0, 0], ["Sc", "1b", 0, 0, 0.5], ["Rh", "1c", 0.5, 0.5, 0], ["Rh", "4i", 0, 0.5, 0.2399], ["P", "2h", 0.5, 0.5, 0.3654]], "relaxed_in": "r²SCAN", "starting_structure": "a calculated one from the Alexandria database"}, "ground_state": {"method": "r²SCAN", "program": "dft", "energy_above_hull_meV_per_atom": 17, "magnetic_order": "none"}, "notes_on_the_results": {"notes": ["At Sc1, a coarser mesh of k-points changes the gradient by 27%.", "At Rh1, Rh2 and P, a coarser mesh of k-points may change the gradient by up to a quarter, or by 0.04 × 10²¹ V/m² where it is small.", "At Sc1 the asymmetry comes out as 0.00, with Vzz along c, and 45Sc's coupling and highest NQR line as 0.141 and 0.03 MHz. Only Vzz is given as a value, and it shows only that the gradient is near zero, since in a metal so small a one may be mostly the k-mesh's noise."]}, "run_times": {"this_property": ["r²SCAN single point with electric field gradients (9 atoms, 3,072 k-points): 15 s on 16 vCPUs (AMD EPYC).", "r²SCAN single point with electric field gradients (9 atoms, 1,440 k-points): 27 s on 4 vCPUs (AMD EPYC).", "Together these used 5.8 vCPU-minutes."]}}